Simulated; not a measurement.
{"formula": "Mg3Al2", "space_group": "Cmmm", "property": "Bader charges", "method": {"name": "r²SCAN, with Bader's analysis of the density", "program": "our DFT code", "known_error": "In our tests on over 100 crystals, our DFT code's and VASP's mean charges of an element differed by 0.01 e in the median, and by about 0.3 e at most, in perchlorates, where our DFT code's match a calculation with all the electrons."}, "notes": ["Sites are numbered by element in the order of the structure's list, and are given only where an element's atoms differ by 0.05 e or more.", "A Bader charge is not an oxidation state: in a salt it's usually smaller, and in an alloy it also counts how the atoms share the space.", "Our own script averages the atoms' charges, and gives any maximum of the density on a bond between two like atoms of a non-metal or metalloid to those atoms.", "Electrons between the atoms, as in an electride, count as an atom's unless the density has a maximum there."], "caution": "The crystal's structure or ground state is in some doubt; see the notes after the results.", "structure": {"cell": {"a": 4.617, "b": 14.255, "c": 3.046}, "sites": [["Mg", "2a", 0, 0, 0], ["Mg", "4j", 0, 0.3845, 0.5], ["Al", "4i", 0, 0.201, 0]], "relaxed_in": "r²SCAN", "starting_structure": "a calculated one from the Open Quantum Materials Database"}, "values": {"mean_charges_e": {"Mg": 1.04, "Al": -1.56}, "charges_of_unlike_sites_e": {"Mg1": 0.71, "Mg2": 1.21}, "mean_basin_volumes_Å3": {"Mg": 11.8, "Al": 32.4}}, "ground_state": {"method": "r²SCAN", "program": "our DFT code", "energy_above_hull_meV_per_atom": 59, "magnetic_order": "none"}, "notes_on_the_results": {"notes": ["The remaining notes are on the crystal's structure and ground state.", "The crystal lies 59 meV per atom above another structure of this formula, one from OQMD in space group P4_132."]}, "run_times": {"this_property": ["Our DFT code, r²SCAN single point with Bader charges (5 atoms, 864 k-points): 9 s on 4 vCPUs (Intel Xeon)."]}}